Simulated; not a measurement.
{"formula": "La6ScZn5", "space_group": "Cmmm", "property": "orbital make-up of the electronic states", "method": {"name": "r²SCAN, with Löwdin's projections of the states", "program": "our DFT code", "known_error": "In our tests on 61 crystals, our DFT code and VASP agreed within 0.05 eV on a centre and 1 point on a share nine times in ten, but another choice of orbitals often changes a share by 10 to 60% of itself, and typically moves a centre by 0.1 eV, or by 0.3 for an early metal's d and 0.7 for a metal's p."}, "notes": ["Our DFT code projects the states on free atoms' orbitals, made orthogonal by Löwdin's method, and our own script averages over energy, so counts and shares are approximate.", "A shell's centre is the mean energy of the middle 80% of its filled states, over all its element's atoms, and its marks are the means around their 10% and 90% points. Its count includes its share of the bonds, so a formally empty shell has one too.", "In our tests against measurement (in arXiv:1505.05245 and arXiv:2007.11150), r²SCAN put the d states of Zn and Cd 1.6 to 3.2 eV too high.", "Energies are from the Fermi level, and states are counted down to −12 eV, or −17 for La 5d, Sc 3d and Zn 3d. A shell may have gaps between its marks, so its centre is a mean and needn't be a level. Weight in a distant band can pull a mark far out, and the centre too.", "Densities of states are of both spins, and are converged to about 5%, except beside narrow peaks and in dips. Those at the Fermi level are averaged over about 0.1 eV, so beside a steep edge they take in its tail.", "The rest of the states lies in shells that aren't named, such as most elements' outer s, or in no orbital, as between the atoms. Most metals' empty p shells aren't projected on, so their neighbours' counts and shares take in part of that weight.", "The d shells of La and Sc are wide enough to take in part of the neighbours' states, so their weight in the filled states and at the Fermi level can be too high.", "The f shell of La is empty in the free atom, so its count is mixed in from other states, and its weight in the filled states and at the Fermi level depends much on the projection."], "structure": {"cell": {"a": 5.269, "b": 16.174, "c": 7.607}, "sites": [["La", "4k", 0, 0, 0.2762], ["La", "8n", 0, 0.3269, 0.2517], ["Sc", "2b", 0.5, 0, 0], ["Zn", "2c", 0.5, 0, 0.5], ["Zn", "4i", 0, 0.1462, 0], ["Zn", "4j", 0, 0.1676, 0.5]], "relaxed_in": "r²SCAN", "starting_structure": "a calculated one from the Alexandria database"}, "values": {"filled_shells": {"La 5d": {"electrons_per_atom": 2.7, "centre_eV": -1.48, "lower_mark_eV": -4.2, "upper_mark_eV": -0.2}, "La 4f": {"electrons_per_atom": 0.1, "centre_eV": -0.89, "lower_mark_eV": -3.5, "upper_mark_eV": -0.1}, "Sc 3d": {"electrons_per_atom": 1.6, "centre_eV": -0.91, "lower_mark_eV": -2.6, "upper_mark_eV": -0.2}, "Zn 3d": {"electrons_per_atom": 9.9, "centre_eV": -7.15, "lower_mark_eV": -7.3, "upper_mark_eV": -7.0}}, "states_at_the_fermi_level_per_eV_per_atom": 0.88, "mean_states_per_eV_per_atom_in_ranges_from_the_fermi_level": {"−1.5 to 0 eV": 0.89, "−0.3 to 0 eV": 0.84, "0 to 0.3 eV": 1.16, "0 to 1.5 eV": 1.14}, "shares_at_the_fermi_level_percent": {"La 5d": 68, "Sc 3d": 9, "La 4f": 7, "Zn 3d": 1, "the rest": 16}, "states_at_the_fermi_level_per_eV_per_atom_of_its_element": {"La 5d": 1.2, "La 4f": 0.12, "Sc 3d": 0.91, "Zn 3d": 0.017}}, "ground_state": {"method": "r²SCAN", "program": "our DFT code", "energy_above_hull_meV_per_atom": 58, "magnetic_order": "none"}, "notes_on_the_results": {"notes": ["Within 1.5 eV of the Fermi level the density of states, per eV and atom and averaged over about 0.1 eV, is highest (1.89) at the upper end of that range. Within 1.5 eV of the Fermi level it is lowest (0.51) at +0.85 eV."]}, "run_times": {"this_property": ["Our DFT code, r²SCAN single point with density of states (12 atoms, 245 k-points, 1,521-point k-mesh for the density of states): 37 s on 16 vCPUs (AMD EPYC)."]}}